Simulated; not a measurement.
{"formula": "Na3Sc2NpSe6", "space_group": "C2/m", "property": "effective masses", "method": {"name": "r²SCAN without spin–orbit coupling or phonons, as the bare bands' conductivity masses, averaged over each edge's carriers at 300 K", "program": "The DFT code and BoltzTraP2 26.3.1"}, "notes": ["A carrier's mass is the harmonic mean over directions.", "The distance to the next band is the least at one k-point, among the states within 0.1 eV of the edge.", "The masses are averaged over magnetic domains.", "The moments are held in their order, which a real crystal may have lost at 300 K. Another order, even of nearly the same energy, can halve or double a heavy mass.", "In reality an actinide's 5f bands are much changed by spin–orbit coupling and by correlation, which are left out, so the figures for any edge that is made of them are only a rough guide.", "The remaining notes are on the crystal's structure and ground state.", "A partly filled 5f shell has several states in r²SCAN, and a calculation can end in one that is up to 0.1 eV per atom above the lowest, with another gap and another ranking of the magnetic orders.", "The ground state's moments on neptunium are the spins alone, without the orbital moments that spin–orbit coupling brings. The real moments on neptunium, and their order, may be quite different, or they may vanish.", "r²SCAN puts the filled 5f levels of neptunium too high and the empty ones too low, so the real gap may be much wider than r²SCAN's.", "With spin–orbit coupling a gap in r²SCAN is usually too narrow, so it needn't be nearer the real one than the gap without.", "r²SCAN can choose the wrong magnetic order, or give one to a crystal that really has none."], "caution": "Some of these results are doubtful; see the notes after them.", "values": {"electron_mass_mₑ": 0.79, "electron_masses_by_direction_mₑ": {"along b": 0.63, "at 2° from the normal to the bc plane": 0.75, "at 2° from c": 1.2}, "electron_density_of_states_mass_mₑ": 1.3, "effective_density_of_conduction_states_at_300_K_per_cm3": 3.6e+19, "distance_to_the_next_conduction_band_of_its_spin_eV": 0.01, "hole_mass_mₑ": 6.5, "hole_masses_by_direction_mₑ": {"at 3° from a": 3.6, "along b": 7.1, "at 3° from the normal to the ab plane": 23}, "hole_density_of_states_mass_mₑ": 4.3, "effective_density_of_valence_states_at_300_K_per_cm3": 2.3e+20, "distance_to_the_next_valence_band_of_its_spin_eV": 0.04}, "structure": {"cell": {"a": 6.994, "b": 12.141, "c": 7.291, "beta": 108.82}, "sites": [["Na", "2a", 0, 0, 0], ["Na", "4g", 0, 0.3367, 0], ["Sc", "4h", 0, 0.1678, 0.5], ["Np", "2d", 0, 0.5, 0.5], ["Se", "4i", 0.2234, 0, 0.7251], ["Se", "8j", 0.2507, 0.3239, 0.7244]], "relaxed_in": "r²SCAN", "starting_structure": "a calculated one from the Alexandria database"}, "ground_state": {"method": "r²SCAN", "program": "dft", "energy_above_hull_meV_per_atom": 13, "magnetic_order": "antiferromagnetic", "kind_of_order_is_decided_in_this_method": false}, "notes_on_the_results": {"notes": ["The gap of these bands, 0.93 eV, is well under HSE06's, 1.79, so their edges may be other states than the real ones, or have other shapes.", "The magnetic cell is twice as large as the crystal's primitive cell. That folds the bands, so the next band can be the same one, brought from another wavevector.", "The remaining notes are on the crystal's structure and ground state.", "The magnetic order is undecided, since the states that were compared may fill their orbitals differently.", "The ground state's band edges weren't searched for again with spin–orbit coupling, so its gap with that may be too wide."], "on_the_method": {"known_error": "We have no test on magnets or on bands as narrow as its holes', whose masses depend strongly on the functional, and whose real carriers often hop as small polarons."}}, "run_times": {"this_property": ["r²SCAN single point with band energies, 6 runs (24 atoms, 72 k-points, spin-polarised): from 13 min (bands at 51 k-points) to 30 min (bands at 320 k-points) on 16 vCPUs (Intel Xeon), summing to 1.7 h.", "BoltzTraP2, band interpolation and Boltzmann transport (24 atoms, 18 bands, 580 irreducible k-points): 36 s on 4 vCPUs (AMD EPYC).", "Together these used 27 vCPU-hours."]}}